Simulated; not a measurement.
{"formula": "La2PtAu3Sn4", "space_group": "P-4m2", "property": "electric field gradients and quadrupole couplings", "method": {"name": "r²SCAN", "program": "dft", "known_error": "These runs use's own PAW data, which differ from the ground state's."}, "notes": ["The gradients are for atoms at rest. Vzz is the tensor's principal value of largest size. A coupling is the size of eQVzz/h, for the isotope's tabulated quadrupole moment Q (Stone, IAEA, INDC(NDS)-0833, 2021). A site's number counts its element's sites in the structure's order.", "Spin–orbit coupling is left out, which can move the gradients at and beside Pt, Au and Sn. In our tests it moved some heavy elements' by next to nothing, and Bi's in Bi₂Se₃ by over half.", "We haven't compared a gradient at Pt with measurement, so the known error doesn't cover it."], "caution": "Some of these results are doubtful; see the notes after them.", "structure": {"cell": {"a": 4.672, "c": 11.058}, "sites": [["La", "2g", 0, 0.5, 0.2306], ["Pt", "1a", 0, 0, 0], ["Au", "1b", 0.5, 0.5, 0], ["Au", "2g", 0, 0.5, 0.6374], ["Sn", "1c", 0.5, 0.5, 0.5], ["Sn", "1d", 0, 0, 0.5], ["Sn", "2g", 0, 0.5, 0.8766]], "relaxed_in": "r²SCAN", "starting_structure": "a calculated one from the Alexandria database"}, "values": {"sites": {"La": {"Vzz_1e21_V_per_m2": 3.21, "asymmetry": 0.51, "isotope": "139La", "quadrupole_coupling_size_MHz": 16.0, "highest_NQR_line_MHz": 3.34}, "Pt": {"Vzz_1e21_V_per_m2": -11.9, "asymmetry": 0.0}, "Au1": {"Vzz_1e21_V_per_m2": -13.0, "asymmetry": 0.0, "Vzz_axis": "along c", "isotope": "197Au", "quadrupole_coupling_size_MHz": 172, "highest_NQR_line_MHz": 86.2}, "Au2": {"Vzz_1e21_V_per_m2": -4.36, "asymmetry": 0.15, "Vzz_axis": "along c (towards a neighbouring Sn)", "isotope": "197Au", "quadrupole_coupling_size_MHz": 57.6, "highest_NQR_line_MHz": 28.9}, "Sn1": {"Vzz_1e21_V_per_m2": -12.5, "asymmetry": 0.0}, "Sn2": {"Vzz_1e21_V_per_m2": -12.5, "asymmetry": 0.0}, "Sn3": {"Vzz_1e21_V_per_m2": -4.14, "asymmetry": 0.05}}}, "ground_state": {"method": "r²SCAN", "program": "dft", "energy_above_hull_meV_per_atom": 49, "magnetic_order": "none"}, "notes_on_the_results": {"notes": ["By Löwdin's projections in the DFT code, Au1's d orbitals hold 9.62 electrons, and dxy + dx²−y² − (dxz + dyz)/2 − dz² is +0.02, with z along the axis of Vzz; Au2's d orbitals hold 9.60 electrons, and dxy + dx²−y² − (dxz + dyz)/2 − dz² is 0.00, with z along the axis of Vzz. These counts move charge from anions to cations, so they compare only between sites with like neighbours, and to about 0.03 electron. A positive imbalance makes Vzz more positive, but uneven p orbitals, which aren't counted, often outweigh it.", "The gradient at Pt is what is left of large parts that cancel.", "The gradient at Au1 and Au2 is less sure than the known error says. Those of linear gold(I) were 11 to 38% too small, and those of square-planar gold(III) up to 1.9 mm/s off, most of all where the measured one is near zero.", "At La, Pt, Sn1, Sn2 and Sn3, a coarser mesh of k-points may change the gradient by up to a quarter, or by 0.04 × 10²¹ V/m² where it is small."]}, "run_times": {"this_property": ["r²SCAN single point with electric field gradients (10 atoms, 1,620 k-points): 2.1 min on 4 vCPUs (Intel Xeon).", "r²SCAN single point with electric field gradients on a coarser k-mesh as a check (10 atoms, 768 k-points): 2.4 min on 4 vCPUs (Intel Xeon).", "r²SCAN single point (10 atoms, 384 k-points): 51 s on 4 vCPUs (AMD EPYC).", "Together these used 21 vCPU-minutes."]}}